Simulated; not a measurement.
{"title": "Diffusion of Co through Pd₂Si, by Pd vacancies", "series": ["Co in silicides, on a metal's site", "Guests in Pd₂Si, on the Pd site"], "method": "Plane-wave PAW DFT in our DFT code, in a neutral periodic cell of the ideal crystal, of fixed size, at 0 K, with no zero-point energy or spin–orbit coupling. The learned potential PET-OMat-S 1.0 proposed starting structures, and gives none of the values. r²SCAN relaxed them with quicker settings: a 2×2×2 k-mesh, a smearing of 0.2 eV, coarser grids, larger cores for a host's late metals, and plane waves that fade out around 390 eV. r²SCAN's energies are single points at those structures, on a 6×6×5 mesh (interpolated from a coarser one) with that cutoff at 510 eV and a search for lower electronic and magnetic states, and are extrapolated from a smearing of 0.1 eV to none. PBEsol, RPBE and optB86b-vdW gave single points on the coarse mesh, with spin only where r²SCAN has moments and with those structures stretched to each one's own lattice, and take r²SCAN's correction for the mesh.", "search": "The potential found 24 forms and tried 78 paths between them. r²SCAN then made 18 relaxations, screened the saddles that could matter by single points, and made 15 climbing-image elastic bands, from bent starts. No saddle's vibrations were calculated. The search allows one vacancy, within 5.1 Å of the guest, and at most one host atom on a wrong site, so it leaves out clusters of vacancies. This is diffusion through the perfect lattice, while in a real film grain boundaries are often much faster.", "definitions": "The migration barrier is the highest saddle of the lowest path found on which the guest can travel without end, over the defect's lowest form. The pair has to travel as a whole, so the vacancy must also get round the guest, or leave it and come back. A binding energy is positive where the two attract. The activation energies are the highest saddle over the lone guest on its site, with and without the cost of making the vacancy, and hold at low temperature while few guests are paired. But where a vacancy costs less than the binding energy, most guests on these sites are paired in equilibrium, so the one with equilibrium vacancies counts from the pair, and equals the migration barrier. Clusters aren't allowed for. A guest that prefers another sort of site has to pay that difference too. A removed host atom goes to a reservoir at either of two limits. Each is where the host meets that pure element (face-centred cubic Pd; diamond-cubic Si) or, if that comes first, where the other element's vacancies cost nothing. Each method has its own limits, which are named as in r²SCAN. These are outer bounds, which ignore antisites, the host's other compounds and any that the guest would form. A relaxation volume is by how much the defect would swell the crystal at a fixed shape (which the bulk modulus also assumes), and directions are on the conventional cell's three axes.", "known_errors": "Against measurements, the main method's activation energies with equilibrium vacancies, taken at a pure element's chemical potential or midway between the two and not at these records' narrower limits, were 51% off on average (2.25 eV, and at worst 101% too high, for Mo in MoSi₂) for 10 cases in TiC, ZrC, NbC, NiAl, MoSi₂, TiSi₂, CoSi₂ and TiN, and 9 were too high. That misses our mark for the values. The other functionals erred alike. The cell's size and the search's limits explain a part. The rest, which wasn't tested, is probably that real samples are off stoichiometry, and diffuse by clusters of defects or along boundaries. So diffusion in a real film may be many decades faster. The barrier wasn't checked apart from the other terms. In tests, a final mesh 1.6 times as dense moved 9 barriers by 0.01 eV on average (0.4% of their size, and 0.03 eV at most), and 21 vacancies' formation energies by 0.03 eV on average (1.4% of their size, and 0.13 eV at most). Cells of twice the size moved 14 barriers by 0.09 eV on average (3.0% of their size, and 0.39 eV at most), and 12 vacancies' formation energies by 0.07 eV on average (2.3% of their size, and 0.29 eV at most). VASP in our DFT code's place moved 7 barriers by 0.01 eV on average (0.3% of their size, and 0.02 eV at most), and 4 vacancies' formation energies by 0.01 eV on average (0.3% of their size, and 0.02 eV at most). The search can miss a lower path or form. Of 53 routes that a test searched again, twice as hard and with other potentials, 4 ended with a saddle or a resting form over 0.1 eV lower, and 2 with one that much higher, by up to 23% of the barrier. Binding energies are less sure in proportion. The denser mesh moved 7 of them by 0.03 eV on average (9% of their size, and 0.06 eV at most), and the larger cells moved 10 by 0.04 eV (10%, and 0.14 eV at most).", "doubts": ["Some of these results are doubtful; see the notes after them."], "host": {"name": "Pd₂Si", "structure": "Fe₂P type", "space_group": "P-62m (189)", "r²SCAN lattice constants, Å": [6.468, 6.468, 3.505], "r²SCAN bulk modulus, GPa": 194, "supercell": "108 sites, at least 11.2 Å from their images", "formation energy, eV per atom": {"r²SCAN": -0.69, "PBEsol": -0.76, "RPBE": -0.66, "optB86b-vdW": -0.67}, "r²SCAN mean Bader charges, e": {"Pd": -0.38, "Si": 0.77}, "r²SCAN chemical potentials, in eV from the pure elements'": {"Pd-rich": {"Pd": 0.0, "Si": -2.08}, "Si-rich": {"Pd": -1.04, "Si": 0.0}}}, "values": {"migration barrier, eV": {"r²SCAN": 1.08, "PBEsol": 1.75, "RPBE": 1.44, "optB86b-vdW": 1.68}, "vacancy's formation energy, eV": {"against pure Pd": {"r²SCAN": 1.57, "PBEsol": 1.71, "RPBE": 1.44, "optB86b-vdW": 1.64}, "Pd-rich": {"r²SCAN": 1.57, "PBEsol": 1.71, "RPBE": 1.44, "optB86b-vdW": 1.64}, "Si-rich": {"r²SCAN": 0.54, "PBEsol": 0.57, "RPBE": 0.45}}, "activation energy with equilibrium vacancies, eV": {"Pd-rich": {"r²SCAN": 2.55, "PBEsol": 3.34, "RPBE": 2.79, "optB86b-vdW": 3.16}, "Si-rich": {"r²SCAN": 1.51, "PBEsol": 2.19, "RPBE": 1.8, "optB86b-vdW": 2.15}}, "binding energy of the lowest pair, eV": {"r²SCAN": 0.1, "PBEsol": 0.12, "RPBE": 0.09, "optB86b-vdW": 0.16}, "activation energy at a fixed concentration of vacancies, eV": {"r²SCAN": 0.98, "PBEsol": 1.62, "RPBE": 1.35, "optB86b-vdW": 1.52}, "the path's highest hop that moves the guest": {"in which": "the guest moves 3.43 Å", "its top over the lowest pair, eV": {"r²SCAN": 1.07, "PBEsol": 1.87, "RPBE": 1.44, "optB86b-vdW": 1.81}}, "directions": "That barrier is for travel within the (0 0 1) plane or any equivalent. A vacancy that goes further than 5.1 Å from the guest wasn't tried, and might open more directions at that barrier.", "migration barrier in all three dimensions (an upper bound), eV": {"r²SCAN": 1.13, "PBEsol": 1.87, "RPBE": 1.44, "optB86b-vdW": 1.81}}, "rates": {"about": "Each is log₁₀ of a rate in s⁻¹, as ν exp(−E/kT) with that functional's energy. ν is 1.9 THz, the frequency in a sine-shaped well of the limiting hop's r²SCAN height, length and mass. That leaves out the entropy and the number of equivalent hops, which can add two or more decades, and an error of 0.1 eV is 0.75 decades at 400 °C.", "one pair's passages over the highest saddle": {"100 °C": {"r²SCAN": -2.3, "PBEsol": -11.3, "RPBE": -7.2, "optB86b-vdW": -10.4}, "400 °C": {"r²SCAN": 4.2, "PBEsol": -0.8, "RPBE": 1.5, "optB86b-vdW": -0.3}, "800 °C": {"r²SCAN": 7.2, "PBEsol": 4.1, "RPBE": 5.5, "optB86b-vdW": 4.4}}}, "the lowest form, in r²SCAN": {"form": "The guest is on a site of Pd, 0.05 Å from its centre. Empty site: Pd (3.5 Å from the guest).", "guest's nearest atoms' distances, Å": {"Si": [2.27, 2.28, 2.3, 2.3], "Pd": [2.75, 2.75, 2.8, 2.8, 2.83, 2.85, 2.88, 2.88]}, "guest's Bader charge, e": -0.25, "guest's Bader volume, Å³": 11.6, "guest's moment, μB": 0.0, "relaxation volume, Å³": -11.1, "atoms around the guest (x y z from it, Å)": "Si -1.46 -1.74 0.03; Si -1.46 1.75 0.03; Si 1.49 0.01 -1.75; Si 1.58 0.00 1.67; Pd 0.17 -2.02 -1.86; Pd 0.16 2.02 -1.85; Pd 0.34 -2.16 1.75; Pd 0.33 2.16 1.75; Pd -2.21 0.01 1.76; Pd -2.11 0.00 -1.91; Pd 2.44 1.52 -0.05; Pd 2.46 -1.51 -0.06"}, "the highest saddle, in r²SCAN": {"on a hop in which": "an atom of Pd moves 3.21 Å", "that atom's nearest atoms' distances, Å": {"Si": [2.39, 2.39], "Co": [2.64], "Pd": [2.83, 2.83, 2.87, 2.87, 3.05, 3.05]}, "guest's nearest atoms' distances, Å": {"Si": [2.4, 2.4, 2.49], "Pd": [2.64, 2.69, 2.69, 2.82, 2.82, 2.93, 3.03, 3.05, 3.05]}, "guest's Bader charge, e": 0.28, "guest's Bader volume, Å³": 11.7, "guest's moment, μB": 1.7, "relaxation volume, Å³": 0.8, "atoms around the guest (x y z from it, Å)": "Si 0.69 -1.42 -1.81; Si 0.69 -1.42 1.81; Si -2.44 0.49 0.00; Pd 0.62 2.56 0.00; Pd -1.74 -1.04 -1.76; Pd -1.74 -1.04 1.76; Pd 2.17 0.56 -1.70; Pd 2.17 0.56 1.70; Pd -0.55 -2.88 0.00; Pd 2.53 -1.66 0.00; Pd -1.57 1.94 1.75; Pd -1.57 1.94 -1.75; Si 0.73 2.35 2.38; Si 0.73 2.35 -2.38"}, "path": {"about": "Energies here are r²SCAN's with the quicker settings, over form A, which is the lowest with the final ones. These hops can be repeated without end, and each round advances the guest by 3.23 Å along [1 1 0] on average.", "forms": {"A": {"energy, eV": 0.0, "form": "The guest is on a site of Pd, 0.05 Å from its centre. Empty site: Pd (3.5 Å from the guest)."}, "B": {"energy, eV": 0.33, "form": "The guest is on a site of Pd, 0.12 Å from its centre. Empty site: Pd (3.5 Å from the guest)."}, "C": {"energy, eV": 0.37, "form": "The guest is on a site of Pd, 0.26 Å from its centre. Empty site: Pd (2.6 Å from the guest)."}, "D": {"energy, eV": 0.24, "form": "The guest is on a site of Pd, 0.09 Å from its centre. Empty site: Pd (3.5 Å from the guest)."}, "E": {"energy, eV": 0.31, "form": "The guest is on a site of Pd, 0.17 Å from its centre. Empty site: Pd (3.4 Å from the guest)."}}, "hops": [{"from": "B", "to": "C", "in which": "an atom of Pd moves 2.53 Å", "top, eV": 0.98}, {"from": "C", "to": "D", "in which": "an atom of Pd moves 2.54 Å", "top, eV": 1.02}, {"from": "D", "to": "E", "in which": "an atom of Pd moves 3.21 Å", "top, eV": 1.07}, {"from": "E", "to": "D", "in which": "the guest moves 3.43 Å", "top, eV": 1.05}, {"from": "D", "to": "C", "in which": "an atom of Pd moves 2.54 Å", "top, eV": 1.02}, {"from": "C", "to": "B", "in which": "an atom of Pd moves 2.53 Å", "top, eV": 0.98}]}, "notes_on_the_results": {"doubts": ["The search stopped with hops still untried that might give a lower path."]}, "run_times": ["r²SCAN relaxation of the perfect supercell, in our DFT code (108 atoms): 83 s on 16 vCPUs (AMD EPYC).", "r²SCAN single points at the full cutoff, on the fine mesh with a search for lower electronic states, and on the coarse mesh, in our DFT code, 11 runs (107 to 108 atoms): 31 to 77 s each on one H100.", "single points in PBEsol, RPBE, optB86b-vdW, in our DFT code, 4 runs (107 to 108 atoms): 10 to 141 s each on one H100.", "relaxations of a reference crystal or molecule in each functional, in our DFT code, 8 runs (1 to 9 atoms): 6 to 66 s each on 8 vCPUs (AMD EPYC, AMD EPYC 9755, Intel Xeon).", "a search for forms and paths with the learned potential PET-OMat-S 1.0, which only proposes structures (107 atoms): 672 s on 8 vCPUs (AMD EPYC).", "a stretch of the search for the lowest path, which is many r²SCAN relaxations and elastic bands, in our DFT code (107 atoms): 1,413 s on one H100.", "a search for single sites' forms with the learned potential PET-OMat-S 1.0, which only proposes structures, 2 runs (107 to 108 atoms): 114 to 696 s each on 4 vCPUs (Intel Xeon).", "r²SCAN relaxations of one site, in our DFT code, 2 runs (107 to 108 atoms): 579 to 1,256 s each on 8 vCPUs (AMD EPYC 9755, Intel Xeon)."]}